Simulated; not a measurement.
{"formula": "NbTe3", "space_group": "Cmcm", "property": "electron–phonon coupling and superconductivity", "method": {"name": "Harmonic phonons and their coupling to the electrons by linear response in r²SCAN, without spin–orbit coupling, and then the isotropic Eliashberg equations, with an assumed μ* of 0.13, the conventional value (arXiv:cond-mat/9604124), which we take at the phonons' root mean square energy", "program": "dft", "known_error": "In our tests on 39 superconductors it gave 0.3 to 5.5 times the measured transition temperature, and typically 1.3 times, on 20 its λ was typically 1.5 times the value inferred from experiment, and a few metals that hardly superconduct, or don't, got transitions of up to 12 K."}, "notes": ["The mesh of phonons stands for a supercell 14 Å wide. The electrons' smearing of 0.4 eV, with which the phonons were calculated, can hide a weak charge-density wave. For the sums over the Fermi surface, the phonons and their coupling were interpolated onto a much denser mesh.", "Our own script gets the gap at 0 K, which is Δ and not 2Δ, from the isotropic transition by Mitrović's fit, the coherence length from that gap, and the penetration depth from λ and the plasma energy, as means over directions for a crystal without defects."], "caution": "Some of these results are doubtful; see the notes after them.", "values": {"electron_phonon_coupling_lambda": 0.49, "lambda_by_the_element_that_moves": {"Nb": 0.11, "Te": 0.39}, "three_lowest_branches_share_of_lambda_percent": 20, "most_strongly_coupled_share_of_the_zone_that_gives_half_of_lambda_percent": 29, "superconducting_temperature_K": 0.77, "superconducting_temperature_at_other_mu_star_K": {"0.10": 1.3, "0.16": 0.39}, "superconducting_temperature_anisotropic_K": 0.82, "superconducting_temperature_by_mcmillans_formula_K": 0.9, "superconducting_temperature_by_allen_and_dynes_formula_K": 0.92, "superconducting_gap_meV": 0.12, "london_penetration_depth_nm": 79, "coherence_length_nm": 580, "sommerfeld_coefficient_with_phonon_enhancement_mJ_per_K2_per_mol_of_formula_units": 6.0, "states_of_both_spins_at_fermi_level_per_eV_per_atom": 0.43, "plasma_energy_eV": 3.1, "root_mean_square_fermi_speed_1e6_m_per_s": 0.48, "coupling_weighted_logarithmic_mean_phonon_energy_meV": 11, "coupling_weighted_root_mean_square_phonon_energy_meV": 14, "lambda_times_mean_square_phonon_energy_meV2": 100, "phonon_energy_below_which_half_of_lambda_lies_meV": 11, "highest_phonon_energy_meV": 28}, "structure": {"cell": {"a": 3.638, "b": 13.539, "c": 8.71}, "sites": [["Nb", "4c", 0, 0.238, 0.25], ["Te", "4c", 0, 0.5807, 0.25], ["Te", "8f", 0, 0.1488, 0.5649]], "relaxed_in": "r²SCAN+rVV10", "starting_structure": "a calculated one from the Alexandria database"}, "ground_state": {"method": "r²SCAN+rVV10", "program": "dft", "energy_above_hull_meV_per_atom": 17, "magnetic_order": "none"}, "notes_on_the_results": {"notes": ["The values aren't for the structure given, but for the one to which it relaxes again in r²SCAN without dispersion forces, where its volume is 3.8% larger and its cell's proportions change by 2%.", "The anisotropic transition temperature is from equations that let the gap vary over the Fermi surface, and follow the density of states away from the Fermi level. At a quarter of that temperature, the middle 90% of the states at the Fermi level have gaps of 0.099 to 0.145 meV, a spread of 38% of their mean. With a transition under 1 K, that spread is unsure, and isn't among the values.", "With an eighth of the points on the mesh for the Fermi surface, λ comes out 1% higher, and the transition within 0.1 K. The full mesh's density of states is within 3% of the converged one. There were 2 runs, in which the phonons' mesh, the k-points and the Fermi surface's mesh stood for supercells of the following widths. At 12, 35 and 92 Å, the softest phonons depended much on their interpolation, and λ was 0.50. The run at 14, 28 and 111 Å gave this result. At q = (0, 1, 0), q = (0.5, 0.5, 0) and q = (0.5, 0.5, 0.5) in the reciprocal axes of the cell that is given, where a distortion would double the primitive cell, the phonons are merely interpolated, so an instability there could be missed. Plainly interpolated, some phonons would be imaginary, and only their correction on a finer mesh of k-points makes them real, so λ is rougher than usual."]}, "run_times": {"this_property": ["r²SCAN single point (8 atoms, 40 k-points): 4 s on 4 vCPUs (AMD EPYC 9R45).", "r²SCAN relaxation, 2 runs (8 atoms, 6 steps): 17 s (240 k-points) and 77 s (432 k-points) on 4 vCPUs.", "r²SCAN DFPT electron–phonon coupling with its ground state, Boltzmann resistivity and Eliashberg equations, 2 runs (8 atoms, 10-point q-mesh, 5,120-point fine k- and q-mesh): 38 min (80 k-points) and 73 min (270 k-points) on 60 vCPUs (Intel Xeon).", "Together these used 111 vCPU-hours."]}}